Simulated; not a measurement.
{"formula": "NaGe3P3", "space_group": "Pmc2_1", "property": "an insulator's quasiparticle gap, as photoemission measures it", "method": {"name": "a repeat of G₀W₀, starting from the crystal as relaxed in r²SCAN", "program": "VASP 6.6.1", "settings": {"start": "r²SCAN"}, "as_run": ["G₀W₀ was repeated only on a coarser k-mesh and with the smaller bases, with no estimate of the repeat's own error. The corrections for finer meshes and for the largest basis are our DFT code's in both results, and are unchecked."], "by_quantity": ["band gap, least direct gap: G₀W₀ from r²SCAN"], "the_first_calculation_in_general": "One step of many-body perturbation theory corrects a starting functional's band edges for screened exchange and correlation. Excitons, phonons and spin–orbit coupling, which usually lower absorption edges, are left out. Started from r²SCAN it averaged 0.1 eV above 24 simple solids' measured gaps, and started from HSE06 0.3, scattering by 0.2. From r²SCAN, shallow filled d levels left gaps too narrow, by 1.4 eV in CuCl and 0.5 in ZnO, probably partly because our basis is incomplete. Our DFT code calculates the quasiparticle levels. Our own scripts extrapolate them in plane waves and k-points, interpolate the corrections onto the crystal's denser bands, and for heavy atoms may estimate spin–orbit coupling from its effect in r²SCAN."}, "caution": "Some of these results are doubtful; see the notes after them.", "values": {"band_gap_by_G₀W₀_from_r²SCAN_in_eV": 2.05, "least_direct_gap_by_G₀W₀_from_r²SCAN_in_eV": 2.31, "excess_of_the_least_direct_gap_over_the_band_gap_by_G₀W₀_from_r²SCAN_in_eV": 0.26}, "structure": {"cell": {"a": 3.63, "b": 8.412, "c": 10.444}, "sites": [["Na", "2a", 0, 0.1345, 0], ["Ge", "2a", 0, 0.2053, 0.2854], ["Ge", "2a", 0, 0.502, 0.8508], ["Ge", "2b", 0.5, 0.317, 0.5853], ["P", "2a", 0, 0.2725, 0.7209], ["P", "2b", 0.5, 0.129, 0.4226], ["P", "2b", 0.5, 0.434, 0.9875]], "relaxed_in": "r²SCAN", "starting_structure": "a measured one from the Crystallography Open Database"}, "notes_on_the_results": {"notes": ["VASP repeated G₀W₀ from r²SCAN on the ground state's structure, with its own PAW files, on 3 k-points. A band edge lies off that mesh, so the two codes are taken to differ there as they do on it. VASP also repeated the runs that extrapolate the basis, up to a cutoff of 165 eV in the screening, on a coarse mesh. The corrections for finer meshes and higher cutoffs are our DFT code's.", "Band gap by G₀W₀: 2.05 eV with VASP's runs in place of those of our DFT code, against 2.03 from our DFT code alone. The least direct gap is 2.31 eV, against 2.28.", "G₀W₀ was repeated only on a coarser k-mesh and with the smaller bases, with no estimate of the repeat's own error. The corrections for finer meshes and for the largest basis are our DFT code's in both results, and are unchecked."]}, "run_times": {"this_calculation": ["VASP, G₀W₀@r²SCAN quasiparticle energies with their ground state, 2 runs (14 atoms, 3 k-points): 7.8 min (816 bands, 100 eV screening cutoff) and 10 min (864 bands, 105 eV screening cutoff) on 16 vCPUs (Intel Xeon).", "VASP, G₀W₀@r²SCAN quasiparticle energies with their ground state (14 atoms, 3 k-points, 1,620 bands, 165 eV screening cutoff): 38 min on 60 vCPUs (AMD EPYC).", "Together these used 42 vCPU-hours."]}}